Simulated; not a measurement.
{"formula": "MnNi6In", "space_group": "P4/mmm", "property": "magnetocrystalline anisotropy and orbital moments", "method": {"name": "r²SCAN with spin–orbit coupling, in the projected form, by second variation, summed by tetrahedra", "program": "dft", "known_error": "On 20 ferromagnetic metals in our tests, given their measured structures and orders, it had the measured easy direction for 16 and the anisotropy constant within a factor of two for 10, but another order can reverse its sign. r²SCAN has no unique form for spins that can tilt. On 60 random magnets with small cells, in the DFT code but with smearing, older PAW data and coarser k-meshes, the spin–orbit part in its multicollinear form, which we trust less, differed from the projected form's by a median of 21%, and had the other sign for 6. In the projected form, second variation came within 10% of self-consistent runs for 56 of the 58 of those that had both."}, "notes": ["The anisotropy is for 0 K, and includes the dipolar energy. We haven't tested the orbital moments against measurements.", "An element's sites are numbered as they come in the structure.", "The remaining notes are on the crystal's structure and ground state.", "r²SCAN can give a metal moments that are too large, or that the real one lacks, and can choose the wrong order."], "caution": "Some of these results are doubtful; see the notes after them.", "structure": {"cell": {"a": 3.638, "c": 7.202}, "sites": [["Mn", "1a", 0, 0, 0], ["Ni", "1c", 0.5, 0.5, 0], ["Ni", "1d", 0.5, 0.5, 0.5], ["Ni", "4i", 0, 0.5, 0.2373], ["In", "1b", 0, 0, 0.5]], "relaxed_in": "r²SCAN", "starting_structure": "a calculated one from the Alexandria database"}, "values": {"anisotropy_constant_MJ_per_m3": -0.017, "anisotropy_energy_meV_per_magnetic_atom": -0.0017, "easy_plane_at_right_angles_to": "c", "direction_is_clear_of_the_k_point_error": false, "spin_magnetisation_T": 0.81, "orbital_moments_μB": {"spins along c": {"Mn": 0.015, "Ni1": 0.038, "Ni2": 0.019, "Ni3": 0.034}, "spins along a": {"Mn": 0.014, "Ni1": 0.037, "Ni2": 0.03, "Ni3": 0.031}}}, "ground_state": {"method": "r²SCAN", "program": "dft", "energy_above_hull_meV_per_atom": 45, "magnetic_order": "ferromagnetic"}, "notes_on_the_results": {"notes": ["Spin–orbit coupling is added to the collinear state by second variation. In r²SCAN the spin moments within atomic spheres are Mn 3.53, Ni1 0.73, Ni2 0.41, Ni3 0.60, In −0.03 μB. The magnetic atoms are taken to be those of Mn, Ni1 and Ni3.", "The spins come out lying in the plane at right angles to c. Along c they cost 0.0017 meV per magnetic atom more, so K = −0.0173 MJ/m³, to within about 0.0179 from the k-points and how they are summed. K is too near its error, so which direction is easier isn't settled.", "In meV per magnetic atom, the energy along a less that along c is made of +0.0093 from spin–orbit coupling in second variation with smearing, +0.0009 from removing the smearing and −0.0120 from the dipolar fields between the atoms (without a sample's shape). Half the change in each element's spin–orbit energy is Mn +0.0032, Ni +0.0055, In +0.0004. That splits what two elements cause together equally between them, and would add up to the first part if second order were exact.", "Orbital moments are means over a site's atoms, projected on orthogonalised (Löwdin) atomic orbitals, in second variation, and positive where parallel to the atom's spin.", "The anisotropy field 2|K|/M would be 0.054 T, but no field, magnetic hardness or energy product is given as a value, since K's sign isn't settled.", "The dipolar part is summed over the spin density of the run without spin–orbit coupling. It leaves out each atom's field on itself, taking an atom to be all the points that lie nearest to it.", "In its projected form, r²SCAN sees the spin density only along the direction that is being tested, so a tilt of the spins away from that direction has no exchange field.", "The finest k-mesh has 3,456 points. The directions' energies are summed on it by tetrahedra, which have no smearing but converge more slowly with the k-mesh. The density, the spin and orbital moments and the elements' shares have a Gaussian smearing of 0.1 eV. The PAW data and the cutoff, of 528 eV, are the defaults of the DFT code."]}, "run_times": {"this_property": ["r²SCAN single point (8 atoms, 432 k-points, spin-polarised): 35 s on 4 vCPUs (Intel Xeon).", "NumPy and SciPy, dipolar sum over the spin density: 7 s on 4 vCPUs (Intel Xeon).", "r²SCAN single point with force-theorem magnetic anisotropy, continued from the converged state (8 atoms, 432 k-points, 3,456-point k-mesh for the non-self-consistent bands, spin-polarised): 5.7 min on 4 vCPUs (Intel Xeon).", "Together these used 26 vCPU-minutes."]}}